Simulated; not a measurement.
{"formula": "BaCuO2(O2)", "space_group": "P-1", "property": "band gap and magnetic moments under pressure", "method": {"name": "r²SCAN, from cells of slightly less and more volume with the shape and atoms relaxed, at 0 K", "program": "dft", "known_error": "In our tests of r²SCAN on nine mostly stiff crystals without moments, the gap's dE/d ln V was on average 1.0 eV from the measured one and its dE/dP 7 meV per GPa, though a soft crystal's error per GPa can be many times that, and those tests say nothing of a magnet's slopes."}, "notes": ["The remaining notes are on the crystal's structure and ground state.", "Where the moments lie on non-metals, the gap in r²SCAN can be far narrower than a hybrid functional's.", "r²SCAN can choose the wrong magnetic order, or give one to a crystal that really has none."], "structure": {"cell": {"a": 4.626, "b": 5.967, "c": 6.835, "alpha": 72.58, "beta": 86.85, "gamma": 85.14}, "sites": [["Ba", "2i", 0.22, 0.0949, 0.2058], ["Cu", "2i", 0.1868, 0.3914, 0.6494], ["O", "2i", 0.0675, 0.6947, 0.5058], ["O", "2i", 0.2622, 0.0988, 0.8063], ["O", "2i", 0.3229, 0.6162, 0.1267], ["O", "2i", 0.4649, 0.518, 0.7711]], "relaxed_in": "r²SCAN", "starting_structure": "a calculated one from the Alexandria database"}, "values": {"gap_slope_with_pressure_meV_per_GPa": -27.5, "gap_slope_with_log_volume_eV": 1.23, "least_direct_gap_slope_with_log_volume_eV": 1.15, "log_moment_slope_with_log_volume": 0.99, "hydrostatic_bulk_modulus_GPa": 44.8}, "ground_state": {"method": "r²SCAN", "program": "dft", "energy_above_hull_meV_per_atom": 83, "band_gap_eV": 0.88, "magnetic_order": "antiferromagnetic"}, "notes_on_the_results": {"notes": ["With 2% less and more volume (steps of 0.02 in ln V), and the shape and atoms relaxed, in the same magnetic order, the pressure changes by +0.94 and −0.85 GPa, which is a bulk modulus of 44.8 GPa. Each 1% of volume changes a by 0.30%, b by 0.02% and c by 0.76%, and the angles too.", "The r²SCAN gap changes by −24 meV when squeezed and by +25 meV when stretched, so dE/d ln V is 1.23 eV and dE/dP is −27.5 meV per GPa.", "The least direct gap changes by −22 meV when squeezed and by +23 meV when stretched, so its dE/d ln V is 1.15 eV and its dE/dP is −25.6 meV per GPa.", "The integral of the spin density's size, which is 0.18 μB per atom, changes by −2.07% when squeezed and by +1.91% when stretched, so d ln m/d ln V is 0.99."]}, "run_times": {"this_property": ["r²SCAN relaxation in a fixed cell, 9 runs (12 atoms, 240 k-points, spin-polarised): from 49 s (3 steps) to 1.9 min (6 steps) on 16 vCPUs (AMD EPYC), summing to 12 min.", "r²SCAN single point with band energies, 3 runs (12 atoms, 240 k-points, spin-polarised): from 32 s to 48 s (both of those: bands at 87 k-points) on 16 vCPUs (AMD EPYC), summing to 2.1 min.", "Together these used 3.8 vCPU-hours."]}}